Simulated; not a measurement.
{"step": "hfac* + CH3OH* → Hhfac* + CH3O*", "abbreviations": {"Hhfac": "hexafluoroacetylacetone (enol), C5H2O2F6", "hfac": "hexafluoroacetylacetonate, C5HO2F6"}, "face": "Rh(211)", "about": "Part of a network of reactions for the thermal atomic layer deposition of Rh on itself. The slab was cut from the crystal at rev-vdW-DF2's lattice (a = 3.811 Å), and is 8.4 Å thick, with its lowest 50% of atoms held. It has (111) terraces three atoms wide, between (100) steps. In rev-vdW-DF2's tests of this slab with Cl, CO and an adatom, a finer k-mesh than the energies' moved an energy of adsorption by up to 0.02 eV (1.3%), a wider cell (where the site was the same) by 0.006 eV (0.4%), and more held layers by 0.03 eV (1.7%), where the percentages are of those energies' mean size. The clean slab has no moment in rev-vdW-DF2, but r²SCAN+rVV10 has a magnetic state that is 2 meV an atom lower, which isn't used.", "method": "Plane-wave PAW DFT in our DFT code. rev-vdW-DF2 made the structures and vibrations, from starts that learned potentials proposed, and r²SCAN+rVV10, optB88-vdW and RPBE are single points on those structures. optB88-vdW is close kin to rev-vdW-DF2, so their agreement shows little, and RPBE has no dispersion, so it binds large fragments too weakly. A star marks what is adsorbed. Each fragment is alone in its cell on a clean face, where a film that grows is crowded and rough. Energies are electronic, with no zero-point energy unless they say so. The slab is Rh120, with its lowest 60 atoms held, in a cell of 1.78 nm² by 25 Å, with a dipole correction. Its k-mesh is 2×2 shifted for structures and 2×2 shifted for energies, which are extrapolated from a Gaussian smearing of 0.2 eV. Each energy had a search for lower electronic states. rev-vdW-DF2's also tested for a magnet, and the other methods have spin only where it found one. Wavenumbers are with the slab held still, so by the reduced mass the stretch of a bond to one of its atoms is too low, by up to about half where that atom is much the lighter. Reactants and products are each at their lowest found, and apart, from runs that aren't among those timed here. Atoms count as bonded within 1.22 times the sum of their covalent radii plus 0.1 Å, and hollows of different stacking aren't told apart.", "search": "The learned potential PET-MAD began 18 scans and 40 guesses with the bonds half made, and refined the lowest, which it also tried at 24 other places. Another learned potential climbed from 32 copies of the lowest tops. DFT tried 4 of the lowest paths, and a lower one may exist. Moves between sites and conformers are taken to be faster than the step. One calculator jumped between all these structures, which is the likely cause of any warning on its trajectory's energy.", "known_errors": ["Against 15 barriers of small molecules on Ru, Rh, Ir and NiAl, derived from measurements (three are those of functionals that match molecular beams, one of them RPBE), the mean absolute error was 0.41 eV (46% of the mean size) in rev-vdW-DF2, 0.50 (55%) in r²SCAN+rVV10, 0.35 (39%) in optB88-vdW and 0.16 (18%) in RPBE. On average rev-vdW-DF2 put the 7 from the gas 0.56 eV (77%) too low, the 5 splittings on the surface 0.29 eV (31%) too low and the 3 recombinations 0.28 eV (22%) too high. In rev-vdW-DF2, 29 differences between them of over 0.2 eV (0.87 on average) were 58% off, and 86% had the right sign. So rev-vdW-DF2 missed our pass mark (0.2 eV and 25%, with differences under 50% off and 85% right in sign). RPBE met it. Trends between faces are barely tested. No measured case had a halogen, a precursor or a large ligand, or was on Mo or a silicide.", "A random 162 steps were searched again on PET-MAD alone, about three times as hard and from another seed. In rev-vdW-DF2 its top was over 0.1 eV lower (about 14% of a typical barrier) in 24, and that much higher in 11. Only 10 of the lower ones were converged saddles that lead to the products, and those were at most 0.5 eV lower.", "As a test of the program alone, VASP made r²SCAN+rVV10 single points on the same structures for 1099 steps of smaller fragments without spin. Its barriers differed from our DFT code's by a mean 0.004 eV (0.6% of their mean size), and by at most 0.03."], "outcome": "The top is a saddle that was converged on DFT's forces, with a negative curvature along its mode. DFT relaxations from its two sides gave the structures before and after it. Those could stop at 0.05 eV/Å, so either may be a shelf and no true minimum.", "top_above_the_reactants_eV": {"rev-vdW-DF2": 0.34, "r²SCAN+rVV10": 0.42, "optB88-vdW": 0.27, "RPBE": 0.19, "range": "0.23 eV, 75% of their mean size (0.15 eV without RPBE)"}, "reaction_energy_eV": {"rev-vdW-DF2": -0.36, "r²SCAN+rVV10": -0.34, "optB88-vdW": -0.39, "RPBE": -0.63, "range": "0.29 eV, 67% of their mean size (0.05 eV without RPBE)", "signs": "agree"}, "rates": {"about": "By transition-state theory, at kT/h over the highest in free energy of the top and the two sides, with no tunnelling, diffusion or count of equivalent paths. Where two fragments meet, a constant is per site, and is to be multiplied by both coverages. The adsorbate's atoms vibrate harmonically on a rigid slab, with imaginary modes and those under 50 cm⁻¹ raised to that, which understates the entropy of what is loosely bound.", "°C": [200, 300, 400], "forward": {"rev-vdW-DF2_zero_point_change_to_the_top_eV": -0.09, "rev-vdW-DF2_prefactor_over_the_top_at_300_°C_per_s": "1.3e+12", "log10_rate_constant_per_s": {"rev-vdW-DF2": [9.4, 9.9, 10.2], "r²SCAN+rVV10": [8.5, 9.1, 9.6], "optB88-vdW": [10.1, 10.4, 10.7], "RPBE": [11.0, 11.2, 11.3], "range": [2.5, 2.1, 1.7], "range_without_RPBE": [1.6, 1.3, 1.1]}}, "backward": {"rev-vdW-DF2_zero_point_change_to_the_top_eV": -0.1, "rev-vdW-DF2_prefactor_over_the_top_at_300_°C_per_s": "6.3e+12", "log10_rate_constant_per_s": {"rev-vdW-DF2": [6.4, 7.6, 8.4], "r²SCAN+rVV10": [5.8, 7.0, 7.9], "optB88-vdW": [6.8, 7.9, 8.6], "RPBE": [5.1, 6.4, 7.4], "range": [1.7, 1.5, 1.2], "range_without_RPBE": [1.0, 0.9, 0.7]}}}, "in_rev-vdW-DF2": {"apart": {"hfac*": "O to 2 Rh (×2); C to 1 Rh (×3)", "CH3OH*": "O to 1 Rh", "CH3O*": "O to 2 Rh", "Hhfac*": "O to 1 Rh; C to 1 Rh (×3)"}, "along_the_path": {"before": {"eV_against_the_top_on_the_structures_mesh": -0.12, "parting_O19–H20_Å": 1.03, "forming_O6–H20_Å": 1.57, "bonded": "O to 2 Rh (×2); C to 1 Rh (×2)"}, "top": {"eV_against_the_top_on_the_structures_mesh": 0.0, "parting_O19–H20_Å": 1.27, "forming_O6–H20_Å": 1.18, "bonded": "O to 2 Rh (×2); C to 1 Rh (×2)"}, "after": {"eV_against_the_top_on_the_structures_mesh": -0.13, "parting_O19–H20_Å": 1.78, "forming_O6–H20_Å": 1.01, "bonded": "O to 2 Rh (×2); C to 1 Rh (×3)"}}, "at_the_top": {"bonds_to_the_slab_Å": {"O1–Rh(s)": [2.14, 2.14], "C2–Rh(s)": [2.06], "C3–Rh(s)": [2.23], "O19–Rh(s)": [2.18, 2.21]}, "own_bonds_Å": {"O1–C2": 1.36, "C2–C3": 1.48, "C3–C5": 1.41, "C5–O6": 1.29, "C5–C7": 1.54, "C7–F8": 1.34, "C7–F9": 1.36, "C7–F10": 1.36, "C2–C11": 1.53, "C11–F12": 1.36, "C11–F13": 1.35, "C11–F14": 1.35, "C15–O19": 1.45, "O6–H20": 1.18}, "bader_charge_e": -0.95, "bader_charges_e": {"O1": -0.94, "C2": 0.53, "C3": -0.08, "C5": 0.74, "O6": -1.12, "C7": 1.74, "F8": -0.64, "F9": -0.65, "F10": -0.61, "C11": 1.75, "F12": -0.61, "F13": -0.63, "F14": -0.63, "C15": 0.44, "O19": -1.04}, "work_function_eV": {"clean": 5.14, "with_it": 5.11}, "d_band_centre_of_the_bonded_atoms_when_clean_eV": -1.66, "largest_move_of_a_slab_atom_Å": 0.2, "wavenumbers_cm-1": "751i 30 45 52 57 61 71 85 106 121 127 156 177 183 216 232 238 274 280 304 320 394 408 417 450 483 498 535 547 593 622 649 675 719 761 834 885 960 1011 1043 1060 1099 1112 1119 1128 1135 1179 1193 1237 1362 1380 1411 1435 1439 1441 1499 2935 3001 3012 3024", "structure_Å": "O1 0.00 0.00 1.61; C2 -1.22 0.55 1.85; C3 -2.35 -0.40 1.69; H4 -2.05 -1.42 1.97; C5 -3.72 -0.14 1.88; O6 -4.30 1.02 1.85; C7 -4.46 -1.31 2.57; F8 -4.03 -2.53 2.22; F9 -5.81 -1.29 2.39; F10 -4.26 -1.17 3.91; C11 -1.21 1.51 3.05; F12 -1.46 0.83 4.20; F13 -0.02 2.13 3.18; F14 -2.16 2.47 2.94; C15 -7.43 1.33 2.87; H16 -8.51 1.35 2.67; H17 -7.14 2.22 3.43; H18 -7.18 0.42 3.44; O19 -6.71 1.32 1.61; H20 -5.47 1.13 1.77; Rh(s) -0.61 1.33 0.04; Rh(s) -0.02 -1.46 0.04; Rh(s) -2.55 -0.52 -0.53; Rh(s) -7.60 2.59 0.04; Rh(s) -7.13 -0.09 0.01"}}, "notes": ["Whatever has over nine atoms other than H is in a wider cell than the rest. Each energy is taken against its own cell's clean slab."], "run_times": ["a search for a fragment's poses with the learned potential PET-MAD (134 atoms): 1,360 s on 16 vCPUs (AMD EPYC).", "a search for a step's saddles with the learned potential PET-MAD (140 atoms): 1,578 s on 16 vCPUs (AMD EPYC).", "rev-vdW-DF2 search for a saddle and its ends in our DFT code, with the learned potential PET-MAD choosing the steps, 2 runs (140 atoms): 1,016 to 2,229 s each on 16 vCPUs (AMD EPYC).", "rev-vdW-DF2 relaxation of a slab in our DFT code (120 atoms): 124 s on 16 vCPUs (AMD EPYC).", "rev-vdW-DF2 single point on a slab in our DFT code, with a search for lower electronic states, 3 runs (120 to 140 atoms): 351 to 678 s each on 16 vCPUs (AMD EPYC, Intel Xeon).", "r²SCAN+rVV10 single point on a slab in our DFT code, with a search for lower electronic states, 2 runs (120 to 140 atoms): 295 to 1,070 s each on 16 vCPUs (AMD EPYC, Intel Xeon).", "optB88-vdW single point on a slab in our DFT code, with a search for lower electronic states, 2 runs (120 to 140 atoms): 85 to 165 s each on 16 vCPUs (AMD EPYC, Intel Xeon).", "RPBE single point on a slab in our DFT code, with a search for lower electronic states, 2 runs (120 to 140 atoms): 120 to 174 s each on 16 vCPUs (AMD EPYC, Intel Xeon).", "searches for saddles and their ends with a learned potential, and not DFT (140 atoms): 36 s on one shared H100.", "rev-vdW-DF2 force constants of an adsorbate by finite differences in our DFT code, 4 runs (140 atoms): 1,609 to 5,690 s each on 16 vCPUs (AMD EPYC, Intel Xeon)."]}